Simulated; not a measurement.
{"series": "on α-cristobalite SiO₂(101) with 4.9 single silanols per nm²: first MEt₃ binds at O–H and loses Et as C₂H₆; and in this step the radical NH₂ takes a hydrogen from the grafted group's Et", "what_changes": "the central atom M", "about": "These values are gathered from the members' own records, and the series may have further members that aren't given here. A pair of members is compared in the methods that have both. The methods disagree on it if two put it in opposite orders, each by more than any stated margin, and it's otherwise too close to tell if one is within that margin. Signs are counted likewise. A percentage is null where the mean size is within the margin. Agreement between methods doesn't show that they're right.", "quantities": [{"quantity": "the barrier from the lowest earlier minimum on the surface to the saddle, in eV", "methods_and_checks": ["Plane-wave PAW DFT on slabs in VASP 6.6.1, with no zero-point terms. A learned potential proposed the structures, r²SCAN+rVV10 converged them, and any other method is a single point on those. This sort of step hasn't been checked against measurements. Where 17 of our saddles' energies from the gas were set against experiments, mostly for small molecules on silicon and metals, r²SCAN+rVV10 was off by 0.38 eV on average (70% of their mean size), and too low in 16. On the same structures the error was 0.30 eV (55%) in rev-vdW-DF2, 0.28 eV (51%) in RPBE. These checks, and any counts of repeated searches, are from calculations in our DFT code, another code. On our DFT code's structures for 81 cases, VASP's barriers and energies differed from that code's by a mean 0.016 eV in r²SCAN+rVV10 (1.4% of their mean size), by 0.009 eV or less in HSE06-D3(BJ) and RPBE (under 1%), and by 0.031 eV in rev-vdW-DF2 (3%). In the 38 quickest of 64 cases that were repeated whole, r²SCAN+rVV10's values differed by a median 0.013 eV (1%). But three of those searches ended with another path or site, and had values up to fourfold, or 1.5 eV, apart. RPBE has no dispersion term, so can put a state that dispersion binds, as it does a large adsorbed molecule, far too high. The methods' agreement is therefore also counted without it."], "members": [{"member": "Al", "note": "Its own record lists a doubt. Its radical was aimed by rule, with no wider search. It takes a hydrogen bond from an OH at the path's start and at its top saddle.", "r²SCAN+rVV10": 0.22, "HSE06-D3(BJ)": 0.33, "rev-vdW-DF2": 0.04, "RPBE": 0.16}, {"member": "Ga", "note": "Its own record lists a doubt. Its radical was aimed by rule, with no wider search. It takes a hydrogen bond from an OH at the path's start and at its top saddle.", "r²SCAN+rVV10": 0.15, "HSE06-D3(BJ)": 0.21, "rev-vdW-DF2": -0.02, "RPBE": 0.02}], "agreement": {"margin": 0.03, "all methods but RPBE": {"on_each_member's_sign": {"agree": 1, "disagree": 0, "too_close_to_tell": 1}, "on_each_pair's_order": {"agree": 1, "disagree": 0}}, "all methods": {"on_each_member's_sign": {"agree": 1, "disagree": 0, "too_close_to_tell": 1}, "on_each_pair's_order": {"agree": 1, "disagree": 0}}, "HSE06-D3(BJ) against r²SCAN+rVV10": {"on_each_member's_sign": {"agree": 2, "disagree": 0}, "on_each_pair's_order": {"agree": 1, "disagree": 0}, "mean_difference": 0.085, "mean_absolute_difference_as_percent_of_the_mean_size": 45.9, "mean_absolute_difference_in_changes_between_members_as_percent_of_their_mean_size": 71.4}, "rev-vdW-DF2 against r²SCAN+rVV10": {"on_each_member's_sign": {"agree": 1, "disagree": 0, "too_close_to_tell": 1}, "on_each_pair's_order": {"agree": 1, "disagree": 0}, "mean_difference": -0.175, "mean_absolute_difference_as_percent_of_the_mean_size": 94.6, "mean_absolute_difference_in_changes_between_members_as_percent_of_their_mean_size": 14.3}, "RPBE against r²SCAN+rVV10": {"on_each_member's_sign": {"agree": 1, "disagree": 0, "too_close_to_tell": 1}, "on_each_pair's_order": {"agree": 1, "disagree": 0}, "mean_difference": -0.095, "mean_absolute_difference_as_percent_of_the_mean_size": 51.4, "mean_absolute_difference_in_changes_between_members_as_percent_of_their_mean_size": 100.0}}}, {"quantity": "the largest rise on the whole way from the reactants to the products, any desorption included, in eV", "methods_and_checks": ["Plane-wave PAW DFT on slabs in VASP 6.6.1, with no zero-point terms. A learned potential proposed the structures, r²SCAN+rVV10 converged them, and any other method is a single point on those. This sort of step hasn't been checked against measurements. Where 17 of our saddles' energies from the gas were set against experiments, mostly for small molecules on silicon and metals, r²SCAN+rVV10 was off by 0.38 eV on average (70% of their mean size), and too low in 16. On the same structures the error was 0.30 eV (55%) in rev-vdW-DF2, 0.28 eV (51%) in RPBE. These checks, and any counts of repeated searches, are from calculations in our DFT code, another code. On our DFT code's structures for 81 cases, VASP's barriers and energies differed from that code's by a mean 0.016 eV in r²SCAN+rVV10 (1.4% of their mean size), by 0.009 eV or less in HSE06-D3(BJ) and RPBE (under 1%), and by 0.031 eV in rev-vdW-DF2 (3%). In the 38 quickest of 64 cases that were repeated whole, r²SCAN+rVV10's values differed by a median 0.013 eV (1%). But three of those searches ended with another path or site, and had values up to fourfold, or 1.5 eV, apart. RPBE has no dispersion term, so can put a state that dispersion binds, as it does a large adsorbed molecule, far too high. The methods' agreement is therefore also counted without it."], "members": [{"member": "Al", "note": "Its own record lists a doubt. Its radical was aimed by rule, with no wider search. It takes a hydrogen bond from an OH at the path's start and at its top saddle.", "r²SCAN+rVV10": 0.75, "HSE06-D3(BJ)": 0.74, "rev-vdW-DF2": 0.76, "RPBE": 0.46}, {"member": "Ga", "note": "Its own record lists a doubt. Its radical was aimed by rule, with no wider search. It takes a hydrogen bond from an OH at the path's start and at its top saddle.", "r²SCAN+rVV10": 0.69, "HSE06-D3(BJ)": 0.67, "rev-vdW-DF2": 0.67, "RPBE": 0.33}], "agreement": {"margin": 0.03, "all methods but RPBE": {"on_each_member's_sign": {"agree": 2, "disagree": 0}, "on_each_pair's_order": {"agree": 1, "disagree": 0}}, "all methods": {"on_each_member's_sign": {"agree": 2, "disagree": 0}, "on_each_pair's_order": {"agree": 1, "disagree": 0}}, "HSE06-D3(BJ) against r²SCAN+rVV10": {"on_each_member's_sign": {"agree": 2, "disagree": 0}, "on_each_pair's_order": {"agree": 1, "disagree": 0}, "mean_difference": -0.015, "mean_absolute_difference_as_percent_of_the_mean_size": 2.1, "mean_absolute_difference_in_changes_between_members_as_percent_of_their_mean_size": 16.7}, "rev-vdW-DF2 against r²SCAN+rVV10": {"on_each_member's_sign": {"agree": 2, "disagree": 0}, "on_each_pair's_order": {"agree": 1, "disagree": 0}, "mean_difference": -0.005, "mean_absolute_difference_as_percent_of_the_mean_size": 2.1, "mean_absolute_difference_in_changes_between_members_as_percent_of_their_mean_size": 50.0}, "RPBE against r²SCAN+rVV10": {"on_each_member's_sign": {"agree": 2, "disagree": 0}, "on_each_pair's_order": {"agree": 1, "disagree": 0}, "mean_difference": -0.325, "mean_absolute_difference_as_percent_of_the_mean_size": 45.1, "mean_absolute_difference_in_changes_between_members_as_percent_of_their_mean_size": 116.7}}}, {"quantity": "the saddle's energy from the gas, in eV", "methods_and_checks": ["Plane-wave PAW DFT on slabs in VASP 6.6.1, with no zero-point terms. A learned potential proposed the structures, r²SCAN+rVV10 converged them, and any other method is a single point on those. This sort of step hasn't been checked against measurements. Where 17 of our saddles' energies from the gas were set against experiments, mostly for small molecules on silicon and metals, r²SCAN+rVV10 was off by 0.38 eV on average (70% of their mean size), and too low in 16. On the same structures the error was 0.30 eV (55%) in rev-vdW-DF2, 0.28 eV (51%) in RPBE. These checks, and any counts of repeated searches, are from calculations in our DFT code, another code. On our DFT code's structures for 81 cases, VASP's barriers and energies differed from that code's by a mean 0.016 eV in r²SCAN+rVV10 (1.4% of their mean size), by 0.009 eV or less in HSE06-D3(BJ) and RPBE (under 1%), and by 0.031 eV in rev-vdW-DF2 (3%). In the 38 quickest of 64 cases that were repeated whole, r²SCAN+rVV10's values differed by a median 0.013 eV (1%). But three of those searches ended with another path or site, and had values up to fourfold, or 1.5 eV, apart. RPBE has no dispersion term, so can put a state that dispersion binds, as it does a large adsorbed molecule, far too high. The methods' agreement is therefore also counted without it."], "members": [{"member": "Al", "note": "Its own record lists a doubt. Its radical was aimed by rule, with no wider search. It takes a hydrogen bond from an OH at the path's start and at its top saddle.", "r²SCAN+rVV10": -0.37, "HSE06-D3(BJ)": -0.25, "rev-vdW-DF2": -0.53, "RPBE": -0.16}, {"member": "Ga", "note": "Its own record lists a doubt. Its radical was aimed by rule, with no wider search. It takes a hydrogen bond from an OH at the path's start and at its top saddle.", "r²SCAN+rVV10": -0.41, "HSE06-D3(BJ)": -0.32, "rev-vdW-DF2": -0.55, "RPBE": -0.21}], "agreement": {"margin": 0.03, "all methods but RPBE": {"on_each_member's_sign": {"agree": 2, "disagree": 0}, "on_each_pair's_order": {"agree": 0, "disagree": 0, "too_close_to_tell": 1}}, "all methods": {"on_each_member's_sign": {"agree": 2, "disagree": 0}, "on_each_pair's_order": {"agree": 0, "disagree": 0, "too_close_to_tell": 1}}, "HSE06-D3(BJ) against r²SCAN+rVV10": {"on_each_member's_sign": {"agree": 2, "disagree": 0}, "on_each_pair's_order": {"agree": 1, "disagree": 0}, "mean_difference": 0.105, "mean_absolute_difference_as_percent_of_the_mean_size": 26.9, "mean_absolute_difference_in_changes_between_members_as_percent_of_their_mean_size": 75.0}, "rev-vdW-DF2 against r²SCAN+rVV10": {"on_each_member's_sign": {"agree": 2, "disagree": 0}, "on_each_pair's_order": {"agree": 0, "disagree": 0, "too_close_to_tell": 1}, "mean_difference": -0.15, "mean_absolute_difference_as_percent_of_the_mean_size": 38.5, "mean_absolute_difference_in_changes_between_members_as_percent_of_their_mean_size": 50.0}, "RPBE against r²SCAN+rVV10": {"on_each_member's_sign": {"agree": 2, "disagree": 0}, "on_each_pair's_order": {"agree": 1, "disagree": 0}, "mean_difference": 0.205, "mean_absolute_difference_as_percent_of_the_mean_size": 52.6, "mean_absolute_difference_in_changes_between_members_as_percent_of_their_mean_size": 25.0}}}, {"quantity": "the adsorption energy, in eV", "methods_and_checks": ["Plane-wave PAW DFT on slabs in VASP 6.6.1, with no zero-point terms. A learned potential proposed the structures, r²SCAN+rVV10 converged them, and any other method is a single point on those. This sort of step hasn't been checked against measurements. Where 17 of our saddles' energies from the gas were set against experiments, mostly for small molecules on silicon and metals, r²SCAN+rVV10 was off by 0.38 eV on average (70% of their mean size), and too low in 16. On the same structures the error was 0.30 eV (55%) in rev-vdW-DF2, 0.28 eV (51%) in RPBE. These checks, and any counts of repeated searches, are from calculations in our DFT code, another code. On our DFT code's structures for 81 cases, VASP's barriers and energies differed from that code's by a mean 0.016 eV in r²SCAN+rVV10 (1.4% of their mean size), by 0.009 eV or less in HSE06-D3(BJ) and RPBE (under 1%), and by 0.031 eV in rev-vdW-DF2 (3%). In the 38 quickest of 64 cases that were repeated whole, r²SCAN+rVV10's values differed by a median 0.013 eV (1%). But three of those searches ended with another path or site, and had values up to fourfold, or 1.5 eV, apart. RPBE has no dispersion term, so can put a state that dispersion binds, as it does a large adsorbed molecule, far too high. The methods' agreement is therefore also counted without it."], "members": [{"member": "Al", "note": "Its own record lists a doubt. Its radical was aimed by rule, with no wider search. It takes a hydrogen bond from an OH at the path's start and at its top saddle.", "r²SCAN+rVV10": -0.59, "HSE06-D3(BJ)": -0.58, "rev-vdW-DF2": -0.57, "RPBE": -0.32}, {"member": "Ga", "note": "Its own record lists a doubt. Its radical was aimed by rule, with no wider search. It takes a hydrogen bond from an OH at the path's start and at its top saddle.", "r²SCAN+rVV10": -0.56, "HSE06-D3(BJ)": -0.53, "rev-vdW-DF2": -0.53, "RPBE": -0.23}], "agreement": {"margin": 0.03, "all methods but RPBE": {"on_each_member's_sign": {"agree": 2, "disagree": 0}, "on_each_pair's_order": {"agree": 0, "disagree": 0, "too_close_to_tell": 1}}, "all methods": {"on_each_member's_sign": {"agree": 2, "disagree": 0}, "on_each_pair's_order": {"agree": 0, "disagree": 0, "too_close_to_tell": 1}}, "HSE06-D3(BJ) against r²SCAN+rVV10": {"on_each_member's_sign": {"agree": 2, "disagree": 0}, "on_each_pair's_order": {"agree": 0, "disagree": 0, "too_close_to_tell": 1}, "mean_difference": 0.02, "mean_absolute_difference_as_percent_of_the_mean_size": 3.5, "mean_absolute_difference_in_changes_between_members_as_percent_of_their_mean_size": null}, "rev-vdW-DF2 against r²SCAN+rVV10": {"on_each_member's_sign": {"agree": 2, "disagree": 0}, "on_each_pair's_order": {"agree": 0, "disagree": 0, "too_close_to_tell": 1}, "mean_difference": 0.025, "mean_absolute_difference_as_percent_of_the_mean_size": 4.3, "mean_absolute_difference_in_changes_between_members_as_percent_of_their_mean_size": null}, "RPBE against r²SCAN+rVV10": {"on_each_member's_sign": {"agree": 2, "disagree": 0}, "on_each_pair's_order": {"agree": 0, "disagree": 0, "too_close_to_tell": 1}, "mean_difference": 0.3, "mean_absolute_difference_as_percent_of_the_mean_size": 52.2, "mean_absolute_difference_in_changes_between_members_as_percent_of_their_mean_size": null}}}, {"quantity": "the reaction energy, in eV", "methods_and_checks": ["Plane-wave PAW DFT on slabs in VASP 6.6.1, with no zero-point terms. A learned potential proposed the structures, r²SCAN+rVV10 converged them, and any other method is a single point on those. This sort of step hasn't been checked against measurements. Where 17 of our saddles' energies from the gas were set against experiments, mostly for small molecules on silicon and metals, r²SCAN+rVV10 was off by 0.38 eV on average (70% of their mean size), and too low in 16. On the same structures the error was 0.30 eV (55%) in rev-vdW-DF2, 0.28 eV (51%) in RPBE. These checks, and any counts of repeated searches, are from calculations in our DFT code, another code. On our DFT code's structures for 81 cases, VASP's barriers and energies differed from that code's by a mean 0.016 eV in r²SCAN+rVV10 (1.4% of their mean size), by 0.009 eV or less in HSE06-D3(BJ) and RPBE (under 1%), and by 0.031 eV in rev-vdW-DF2 (3%). In the 38 quickest of 64 cases that were repeated whole, r²SCAN+rVV10's values differed by a median 0.013 eV (1%). But three of those searches ended with another path or site, and had values up to fourfold, or 1.5 eV, apart. RPBE has no dispersion term, so can put a state that dispersion binds, as it does a large adsorbed molecule, far too high. The methods' agreement is therefore also counted without it."], "members": [{"member": "Al", "note": "Its own record lists a doubt. Its radical was aimed by rule, with no wider search. It takes a hydrogen bond from an OH at the path's start and at its top saddle.", "r²SCAN+rVV10": -0.56, "HSE06-D3(BJ)": -0.53, "rev-vdW-DF2": -0.6, "RPBE": -0.54}, {"member": "Ga", "note": "Its own record lists a doubt. Its radical was aimed by rule, with no wider search. It takes a hydrogen bond from an OH at the path's start and at its top saddle.", "r²SCAN+rVV10": -0.54, "HSE06-D3(BJ)": -0.53, "rev-vdW-DF2": -0.61, "RPBE": -0.62}], "agreement": {"margin": 0.03, "all methods but RPBE": {"on_each_member's_sign": {"agree": 2, "disagree": 0}, "on_each_pair's_order": {"agree": 0, "disagree": 0, "too_close_to_tell": 1}}, "all methods": {"on_each_member's_sign": {"agree": 2, "disagree": 0}, "on_each_pair's_order": {"agree": 0, "disagree": 0, "too_close_to_tell": 1}}, "HSE06-D3(BJ) against r²SCAN+rVV10": {"on_each_member's_sign": {"agree": 2, "disagree": 0}, "on_each_pair's_order": {"agree": 0, "disagree": 0, "too_close_to_tell": 1}, "mean_difference": 0.02, "mean_absolute_difference_as_percent_of_the_mean_size": 3.6, "mean_absolute_difference_in_changes_between_members_as_percent_of_their_mean_size": null}, "rev-vdW-DF2 against r²SCAN+rVV10": {"on_each_member's_sign": {"agree": 2, "disagree": 0}, "on_each_pair's_order": {"agree": 0, "disagree": 0, "too_close_to_tell": 1}, "mean_difference": -0.055, "mean_absolute_difference_as_percent_of_the_mean_size": 10.0, "mean_absolute_difference_in_changes_between_members_as_percent_of_their_mean_size": null}, "RPBE against r²SCAN+rVV10": {"on_each_member's_sign": {"agree": 2, "disagree": 0}, "on_each_pair's_order": {"agree": 0, "disagree": 0, "too_close_to_tell": 1}, "mean_difference": -0.03, "mean_absolute_difference_as_percent_of_the_mean_size": 9.1, "mean_absolute_difference_in_changes_between_members_as_percent_of_their_mean_size": null}}}]}